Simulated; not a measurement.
{"formula": "NpAl4", "space_group": "Imma", "property": "plasma frequency and Fermi velocity", "method": {"name": "r²SCAN", "program": "The DFT code and BoltzTraP2 26.3.1", "known_error": "In our tests on 28 metals, its plasma frequencies missed the measured ones by 13% in the median and were mostly too high, most of all in the magnets Fe and FeSn, at 1.7 and 2.6 times the measured."}, "notes": ["BoltzTraP2 interpolated the bands from 12697 irreducible k-points. The sums over the Fermi surface are at 300 K, without spin–orbit coupling, averaged over magnetic domains. The plasma frequency is Drude's, unscreened. All electrons are taken to have one mean free path λ, which isn't calculated. Correlations that make electrons heavier are left out.", "In reality an actinide's 5f bands are much changed by spin–orbit coupling and by correlation, which are left out, so these figures are only a rough guide wherever those bands reach the Fermi level.", "These are the figures of the magnetic order that is given, and can change much with that order.", "The remaining notes are on the crystal's structure and ground state.", "A partly filled 5f shell has several states in r²SCAN, and a calculation can end in one that is up to 0.1 eV per atom above the lowest, with another gap and another ranking of the magnetic orders. In our tests, r²SCAN's volumes for metals with moments on uranium, plutonium or americium ran from 6% too small to 15% too large.", "The ground state's moments on neptunium are the spins alone, without the orbital moments that spin–orbit coupling brings. The real moments on neptunium, and their order, may be quite different, and in many such metals they vanish.", "DFT can miss strong correlation in the 5f bands of neptunium, so the real states at the Fermi level may be quite different.", "r²SCAN can give a metal moments that are too large, or that the real one lacks, and can choose the wrong order."], "caution": "The crystal's structure or ground state is in some doubt; see the notes after the results.", "structure": {"cell": {"a": 4.4, "b": 6.276, "c": 13.759}, "sites": [["Np", "4e", 0, 0.25, 0.3882], ["Al", "4a", 0, 0, 0], ["Al", "4e", 0, 0.25, 0.6136], ["Al", "8h", 0, 0.0332, 0.8017]], "relaxed_in": "r²SCAN", "starting_structure": "a calculated one from the Materials Project"}, "values": {"plasma_frequency_eV": 2.6, "rms_fermi_velocity_1e5_m_per_s": 4.19, "resistivity_times_mean_free_path_1e-16_ohm_m2": 33.3, "lowest_plasma_frequency_eV": 2.24, "highest_plasma_frequency_eV": 3.17, "resistivity_times_mean_free_path_along_best_axis_1e-16_ohm_m2": 24.0, "resistivity_times_mean_free_path_along_worst_axis_1e-16_ohm_m2": 43.2}, "ground_state": {"method": "r²SCAN", "program": "dft", "energy_above_hull_meV_per_atom": 0, "magnetic_order": "antiferromagnetic"}, "notes_on_the_results": {"notes": ["The plasma frequency is 3.17 eV along a, 2.27 along b and 2.24 along c, with a root mean square of 2.60. On their own k-mesh, these sums have 0.28 states per eV and atom at the Fermi level.", "The resistivity times λ is 24.0 × 10⁻¹⁶ Ω m² along a, 39.6 along b and 43.2 along c, with a harmonic mean of 33.3.", "The remaining notes are on the crystal's structure and ground state.", "Learned potentials relaxed some other structures of this formula and put them higher, and DFT didn't calculate them, so one may still be lower.", "Against the structure on which the magnetic orders were first compared, the lowest one's relaxation strains the crystal by up to 1.0%.", "Spin–orbit coupling takes the ground state's density of states at the Fermi level from 0.28 to 0.22 per eV per atom."]}, "run_times": {"this_property": ["r²SCAN single point with band energies, 25 runs (10 atoms, 560 k-points, spin-polarised): from 5.3 min to 9.4 min (both of those: bands at 1,058 k-points) on 16 vCPUs (AMD EPYC), summing to 3.4 h.", "BoltzTraP2, band interpolation and Boltzmann transport, 3 runs (10 atoms): from 4 s (10 bands, 218 irreducible k-points) to 14 s (12 bands, 1,634 irreducible k-points) on 4 vCPUs, summing to 24 s.", "BoltzTraP2, band interpolation and Boltzmann transport, 2 runs (10 atoms, 12 bands): 44 s (4,625 irreducible k-points) and 7.6 min (12,697 irreducible k-points) on 32 vCPUs (AMD EPYC).", "Together these used 58 vCPU-hours."]}}